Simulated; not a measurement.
{"formula": "K2SrP4O12", "space_group": "I-4", "property": "relaxed structure and formation energy", "method": {"name": "r²SCAN", "program": "dft", "known_error": "On oxides and halides in our tests, it missed measured formation enthalpies by 0.07 eV per atom and volumes by 1% on average. Its competing phases and elements may have used one too. Put on one zero, their energies agreed within 0.13 meV per atom in nine of ten, but about one magnetic run in fifty ended in another state."}, "notes": ["A learned potential took the relaxation's first steps, and DFT finished it. No distortion of lower symmetry was looked for, except any that an order of spins or orbitals brings, so the crystal may be unstable against one.", "The hull is built from a list of measured and predicted phases of these elements, in the same method. Most of those were relaxed by a learned potential and then loosely by DFT, which in a few left the potential's cell as it was.", "A label such as O1 counts that element's sites, in the structure's order.", "The formation energy is relative to bcc K, fcc Sr (ferromagnetic in r²SCAN, unlike the real metal; the moments lower that metal by about 8 meV per Sr atom), black P (measured enthalpies usually start from red P or else from white P, which lies higher) and O₂ molecules.", "Our list of phases has no other structure of this formula, so none was compared.", "The gap in r²SCAN is typically 20 to 30% too narrow, by our tests."], "values": {"formation_energy_eV_per_atom": -2.599, "energy_above_hull_meV_per_atom": 0, "cohesive_energy_eV_per_atom": 5.29, "band_gap_eV": 6.55, "gap_is_direct": false, "least_direct_gap_eV": 6.61, "density_g_per_cm3": 2.84, "volume_Å3_per_atom": 14.81, "magnetic_order": "none", "dimensions_of_bonding": 3, "is_polar": false, "nearest_neighbours_Å": {"P–O": 1.48, "Sr–O": 2.5, "K–O": 2.78}, "neighbours": {"K": "10 O at 2.78 to 3.28 Å", "Sr": "8 O (4 at 2.50 and 4 at 2.69 Å) [SrO₈ triangular dodecahedron]", "P": "4 O at 1.48 to 1.62 Å", "O1": "2 P at 1.61 and 1.62 Å (130° apart) and 1 K at 3.05 Å", "O2": "1 P at 1.48 Å, 1 Sr at 2.69 Å and 2 K at 2.78 and 3.28 Å", "O3": "1 P at 1.49 Å, 1 Sr at 2.50 Å and 2 K at 2.85 and 2.98 Å"}, "shortest_distances_of_other_pairs_Å": {"K–K": 3.53, "K–P": 3.58, "K–Sr": 3.8}, "lowest_mixture_of_other_formulas": [{"formula": "KPO3", "space_group": "P2_1/c", "share_of_atoms": 0.526, "formation_energy_eV_per_atom": -2.45, "structure_is_from": "the Materials Project"}, {"formula": "SrP2O6", "space_group": "P2_1/c", "share_of_atoms": 0.474, "formation_energy_eV_per_atom": -2.736, "structure_is_from": "the Materials Project"}], "energy_above_that_mixture_meV_per_atom": -13}, "measured": ["Measured at an unlisted temperature: a = 7.429 Å and c = 10.149 Å (Sun et al., Dalton Transactions, 2019; COD 7700886). The relaxed volume is 0.5% larger. In the measured cell, the relaxed fractional coordinates put every atom within 0.01 Å of its measured place.", "Measured: density 2.838 g/cm³ (tetragonal, X-ray diffraction).", "Measured: volume 14.83 Å³/atom (diffraction).", "Measured: volume 14.74 Å³/atom (296 K, diffraction)."], "structure": {"cell": {"a": 7.441, "c": 10.166}, "sites": [["K", "4e", 0, 0, 0.1738], ["Sr", "2c", 0, 0.5, 0.25], ["P", "8g", 0.1585, 0.2193, 0.5338], ["O", "8g", 0.0535, 0.8045, 0.565], ["O", "8g", 0.1135, 0.6926, 0.0416], ["O", "8g", 0.1888, 0.752, 0.337]], "relaxed_in": "r²SCAN", "before_relaxation": {"source": "a measured one from the Crystallography Open Database", "space_group": "I-4", "cell": {"a": 7.429, "c": 10.149}, "sites": [["K", "4e", 0, 0, 0.1732], ["Sr", "2c", 0, 0.5, 0.25], ["P", "8g", 0.1584, 0.2187, 0.5339], ["O", "8g", 0.0531, 0.8049, 0.5647], ["O", "8g", 0.1145, 0.6926, 0.0414], ["O", "8g", 0.1881, 0.7528, 0.3374]]}}, "notes_on_the_results": {"notes": ["Through its 8 O, Sr shares corners with 8 P. Through its 4 O, P shares corners with 2 Sr and 2 P (P–O–P 130°). That count leaves out K.", "The relaxed crystal is itself among the listed phases, one from the Materials Project, and the Materials Project or the COD lists a sample in its space group.", "No moments survive from a start with parallel spins.", "The band gap is indirect, from the zone-boundary point k = (0.5, 0.5, 0.5) to Γ. The least direct gap lies at Γ. Here k is in the reciprocal axes of the conventional cell."]}, "run_times": {"relaxation_and_ground_state": ["r²SCAN single point, 2 runs (19 atoms): 18 s (45 k-points, spin-polarised) and 18 s (5×5×5 k-mesh) on 4 vCPUs (AMD EPYC).", "r²SCAN relaxation (19 atoms, 45 k-points, 6 steps): 9 s on 16 vCPUs (AMD EPYC).", "r²SCAN single point with band energies (19 atoms, 45 k-points, bands at 45 k-points): 7 s on 16 vCPUs (AMD EPYC).", "r²SCAN single point with band energies (19 atoms, 45 k-points, bands at 22 k-points): 19 s on 4 vCPUs (AMD EPYC).", "Together these used 7.9 vCPU-minutes."]}}